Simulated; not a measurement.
{"formula": "Mg2In8Sn", "space_group": "C2/m", "property": "plasma frequency and Fermi velocity", "method": {"name": "r²SCAN", "program": "The DFT code and BoltzTraP2 26.3.1", "known_error": "In our tests on 28 metals, its plasma frequencies missed the measured ones by 13% in the median and were mostly too high, most of all in the magnets Fe and FeSn, at 1.7 and 2.6 times the measured."}, "notes": ["BoltzTraP2 interpolated the bands from 12563 irreducible k-points. The sums over the Fermi surface are at 300 K, without spin–orbit coupling. The plasma frequency is Drude's, unscreened. All electrons are taken to have one mean free path λ, which isn't calculated. Correlations that make electrons heavier are left out."], "caution": "The crystal's structure or ground state is in some doubt; see the notes after the results.", "values": {"plasma_frequency_eV": 6.42, "rms_fermi_velocity_1e5_m_per_s": 9.95, "resistivity_times_mean_free_path_1e-16_ohm_m2": 12.5, "lowest_plasma_frequency_eV": 5.96, "highest_plasma_frequency_eV": 7.12, "resistivity_times_mean_free_path_along_best_axis_1e-16_ohm_m2": 10.6, "resistivity_times_mean_free_path_along_worst_axis_1e-16_ohm_m2": 14.1}, "structure": {"cell": {"a": 21.257, "b": 4.505, "c": 6.325, "beta": 107.87}, "sites": [["Mg", "4i", 0.2971, 0, 0.1935], ["In", "4i", 0.1145, 0, 0.4663], ["In", "4i", 0.1434, 0, 0.9985], ["In", "4i", 0.2896, 0, 0.6697], ["In", "4i", 0.4567, 0, 0.2668], ["Sn", "2a", 0, 0, 0]], "relaxed_in": "r²SCAN", "starting_structure": "a calculated one from the Alexandria database"}, "ground_state": {"method": "r²SCAN", "program": "dft", "energy_above_hull_meV_per_atom": 67, "magnetic_order": "none"}, "notes_on_the_results": {"notes": ["The plasma frequency is 7.12 eV at 7° from the normal to the ab plane, 6.12 along b and 5.96 at 7° from a, with a root mean square of 6.42. On their own k-mesh, these sums have 0.42 states per eV and atom at the Fermi level.", "The resistivity times λ is 10.6 × 10⁻¹⁶ Ω m² at 5° from the normal to the ab plane, 13.5 along b and 14.1 at 5° from a, with a harmonic mean of 12.5.", "The remaining notes are on the crystal's structure and ground state.", "The crystal's relaxation moved far from the starting structure."]}, "run_times": {"this_property": ["r²SCAN single point with band energies, 19 runs (11 atoms, 160 k-points): from 16 s (bands at 80 k-points) to 1.9 min (bands at 1,795 k-points) on 16 vCPUs (Intel Xeon), summing to 17 min.", "BoltzTraP2, band interpolation and Boltzmann transport, 4 runs (11 atoms): from 12 s (9 bands, 80 irreducible k-points) to 27 s (10 bands, 1,594 irreducible k-points) on 4 vCPUs (Intel Xeon), summing to 70 s.", "BoltzTraP2, band interpolation and Boltzmann transport, 2 runs (11 atoms, 10 bands): 63 s (4,669 irreducible k-points) and 4.6 min (12,563 irreducible k-points) on 32 vCPUs.", "Together these used 7.7 vCPU-hours."]}}